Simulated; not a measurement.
{"formula": "VTe4O12", "space_group": "P1", "property": "electric field gradients and quadrupole couplings", "method": {"name": "r²SCAN", "program": "dft", "known_error": "In our tests on 74 crystals, none a known magnet or with a U, 83 quadrupole couplings lay typically 10% from the measured ones, but small ones can be far off, and in four salts with nearly degenerate d orbitals Fe's Mössbauer splittings were mostly 1.6 to 3 times too large."}, "notes": ["The gradients are for atoms at rest. Vzz is the tensor's principal value of largest size. A coupling is the size of eQVzz/h, for the isotope's tabulated quadrupole moment Q (Stone, IAEA, INDC(NDS)-0833, 2021). A site's number counts its element's sites in the structure's order.", "Spin–orbit coupling is left out, which can move the gradients at and beside Te. In our tests it moved some heavy elements' by next to nothing, and Bi's in Bi₂Se₃ by over half.", "The gradients are those of the magnetic state, whose order, uneven filling of the orbitals or slight distortion can give a site a gradient or an asymmetry that the structure's symmetry forbids. Where it makes a site's atoms differ, the largest is given. An NQR line leaves out the hyperfine field of that order, which would split it.", "The remaining notes are on the crystal's structure and ground state.", "r²SCAN can choose the wrong magnetic order, or give one to a crystal that really has none."], "caution": "Some of these results are doubtful; see the notes after them.", "values": {"sites": {"V": {"Vzz_1e21_V_per_m2": 4.48, "asymmetry": 0.95, "Vzz_axis": "at 69° to its shortest bond (to O)", "isotope": "51V", "quadrupole_coupling_size_MHz": 5.64, "highest_NQR_line_MHz": 1.09}, "Te1": {"Vzz_1e21_V_per_m2": -14.7, "asymmetry": 0.34}, "Te2": {"Vzz_1e21_V_per_m2": -41.1, "asymmetry": 0.33}, "Te3": {"Vzz_1e21_V_per_m2": -5.23, "asymmetry": 0.67}, "Te4": {"Vzz_1e21_V_per_m2": -35.1, "asymmetry": 0.16}, "O1": {"Vzz_1e21_V_per_m2": 8.01, "asymmetry": 0.12, "isotope": "17O", "quadrupole_coupling_size_MHz": 4.96, "highest_NQR_line_MHz": 1.48}, "O2": {"Vzz_1e21_V_per_m2": 12.3, "asymmetry": 0.4, "isotope": "17O", "quadrupole_coupling_size_MHz": 7.64, "highest_NQR_line_MHz": 2.23}, "O3": {"Vzz_1e21_V_per_m2": 14.8, "asymmetry": 0.47, "isotope": "17O", "quadrupole_coupling_size_MHz": 9.16, "highest_NQR_line_MHz": 2.64}, "O4": {"Vzz_1e21_V_per_m2": 8.87, "asymmetry": 0.47, "isotope": "17O", "quadrupole_coupling_size_MHz": 5.49, "highest_NQR_line_MHz": 1.58}, "O5": {"Vzz_1e21_V_per_m2": 16.3, "asymmetry": 0.23, "isotope": "17O", "quadrupole_coupling_size_MHz": 10.1, "highest_NQR_line_MHz": 2.99}, "O6": {"Vzz_1e21_V_per_m2": 13.6, "asymmetry": 0.57, "isotope": "17O", "quadrupole_coupling_size_MHz": 8.39, "highest_NQR_line_MHz": 2.38}, "O7": {"Vzz_1e21_V_per_m2": 15.7, "asymmetry": 0.53, "isotope": "17O", "quadrupole_coupling_size_MHz": 9.73, "highest_NQR_line_MHz": 2.78}, "O8": {"Vzz_1e21_V_per_m2": 10.7, "asymmetry": 0.39, "isotope": "17O", "quadrupole_coupling_size_MHz": 6.61, "highest_NQR_line_MHz": 1.93}, "O9": {"Vzz_1e21_V_per_m2": 15.9, "asymmetry": 0.32, "isotope": "17O", "quadrupole_coupling_size_MHz": 9.86, "highest_NQR_line_MHz": 2.9}, "O10": {"Vzz_1e21_V_per_m2": 11.3, "asymmetry": 0.7, "isotope": "17O", "quadrupole_coupling_size_MHz": 6.98, "highest_NQR_line_MHz": 1.94}, "O11": {"Vzz_1e21_V_per_m2": 7.13, "asymmetry": 0.46, "isotope": "17O", "quadrupole_coupling_size_MHz": 4.41, "highest_NQR_line_MHz": 1.28}, "O12": {"Vzz_1e21_V_per_m2": 14.4, "asymmetry": 0.51, "isotope": "17O", "quadrupole_coupling_size_MHz": 8.94, "highest_NQR_line_MHz": 2.56}}}, "structure": {"cell": {"a": 5.029, "b": 5.789, "c": 8.09, "alpha": 77.93, "beta": 89.1, "gamma": 88.07}, "sites": [["V", "1a", 0.001, 0.0076, -0.0023], ["Te", "1a", 0.035, 0.3135, 0.6643], ["Te", "1a", 0.065, 0.4005, 0.2233], ["Te", "1a", 0.5016, 0.8499, 0.2148], ["Te", "1a", 0.4972, 0.7753, 0.6625], ["O", "1a", 0.1363, 0.2911, 0.9004], ["O", "1a", 0.1891, 0.0296, 0.2448], ["O", "1a", 0.1837, 0.6293, 0.6065], ["O", "1a", 0.3095, 0.8229, 0.0106], ["O", "1a", 0.322, 0.1381, 0.5961], ["O", "1a", 0.3636, 0.5389, 0.3091], ["O", "1a", 0.6392, 0.8539, 0.4345], ["O", "1a", 0.6993, 0.1201, 0.1062], ["O", "1a", 0.7066, 0.4679, 0.7091], ["O", "1a", 0.8156, 0.6999, 0.1389], ["O", "1a", 0.8848, 0.0052, 0.7862], ["O", "1a", 0.888, 0.3413, 0.4339]], "relaxed_in": "r²SCAN", "starting_structure": "a calculated one from the Alexandria database"}, "ground_state": {"method": "r²SCAN", "program": "dft", "energy_above_hull_meV_per_atom": 120, "magnetic_order": "antiferromagnetic", "kind_of_order_is_decided_in_this_method": false}, "notes_on_the_results": {"notes": ["By Löwdin's projections, V's d orbitals hold 3.22 electrons, and dxy + dx²−y² − (dxz + dyz)/2 − dz² is +0.44, with z along the axis of Vzz. These counts move charge from anions to cations, so they compare only between sites with like neighbours, and to about 0.03 electron. A positive imbalance makes Vzz more positive, but uneven p orbitals, which aren't counted, often outweigh it.", "Where the asymmetry is near 1, Vzz's sign and axis say little.", "The remaining notes are on the crystal's structure and ground state.", "The magnetic order is undecided, since the lowest states are too close to rank with confidence.", "The gap depends on the order: in r²SCAN and on the same k-points, another state, with a net moment of 1.0 μB per formula unit, has a gap that is 0.12 eV narrower.", "Without a U, the gap in r²SCAN of a compound with moments on an open d shell can be several times too narrow."]}, "run_times": {"this_property": ["r²SCAN single point with electric field gradients (34 atoms, 96 k-points, spin-polarised): 2.8 min on 16 vCPUs (Intel Xeon).", "r²SCAN single point (34 atoms, 96 k-points, spin-polarised): 75 s on 16 vCPUs (AMD EPYC).", "Together these used 65 vCPU-minutes."]}}